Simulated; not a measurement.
{"material": "amorphous Al₀.₆Dy₀.₄O₁.₅ on 4H-SiC", "family": "amorphous insulators on GaN and silicon carbide", "design": {"channel": "4H-SiC", "host": "Al", "guest": "Dy", "share": 0.4, "nitrogen": 0}, "what": "one periodic stack of amorphous Al₀.₆Dy₀.₄O₁.₅ and 4H-SiC(0001), with two interfaces", "formula": "Al24Dy16C120H24O72Si120", "method": "Quenched from the melt with the learned potential PET-MAD, and partly relaxed in r²SCAN (our DFT code) with the channel's inner planes held. The barriers use this stack's line-up, HSE06 edges for the channel, and dielectric-dependent PBE0 edges for the vibrating glass. The channel is two mirrored halves, whose backs are capped with hydrogen and face each other across a gap.", "check_against_measurements": {"summary": "Barriers for holes were compared with 18 photoemission values from three groups, mostly of simple oxides on GaN. A change of insulator within one group's values was 0.63 eV off, against 1.03 eV for predicting no change, but among the metal oxides alone it was hardly better than predicting no change. Barriers for electrons failed the same check (1.6 eV off, no better than no change), and oxynitrides, the interface's own dipole and the other properties are unchecked.", "properties": {"barrier for holes": {"bar": "missed, with an error in a change of 0.63 eV, where 0.5 was allowed and predicting no change gives 1.03", "least_change_taken_as_resolved": "0.65 eV"}}, "failed": {"barrier for electrons": "an error in a change of 1.63 eV, against a bar of 0.50 and 1.60 for predicting no change"}}, "known_limit": "Against 12 measured cases on GaN and SiC, ten of this method's conduction edges were within about 0.8 eV, as often high as low. MgO's was about 3 eV too low, and that of an oxide of Al and Ti 1.5 eV too high. So a change in the barrier for electrons between insulators was no better than predicting none. Where our DFT code holds a lanthanide's 4f shell in the core, it uses pslibrary's PAW files with an added f projector. That projector was set by agreement with VASP, so a repeat in VASP isn't wholly independent.", "caveats": ["The learned potential treated Dy as Y. DFT has Dy with its 4f shell in the core, so the edges leave out any 4f levels.", "By our own rule, a cell is partly crystallised if its cations' strongest Bragg peak is over half a perfect crystal's. Glassy ones have 0.15 to 0.4 of it, and some lie between.", "The hybrid's gaps of these glasses can miss those of real films by about 2 eV either way. Silica's is 9.9 eV against a measured 8.9 (Afanas'ev and Stesmans, 2000), and MgO's barriers on GaN are 2.3 eV for holes and 0.1 for electrons, against a measured 1.2 and 2.8 (Supardan and colleagues, 2019)."], "against_photoemission": "This very pair wasn't compared. In the check's Al₂O₃ on 4H-SiC, the insulator's conduction edge over the channel's valence edge is 0.82 eV below one group's measured value, and the barrier for holes is 0.71 eV above one group's measured value. This design may miss by another amount.", "quench_ps": 13.8, "partly_crystallised": false, "strongest_bragg_peak_of_the_cations": 0.185, "barriers_ev": {"electrons": 0.809, "holes": 2.58}, "r2scan_gap_at_one_k_point_ev": 3.081, "largest_force_left_ev_angstrom": 0.027, "structure_from_learned_potential": {"lattice_angstrom": [[9.228, 5.328, 0.0], [-9.228, 5.328, 0.0], [0.0, 0.0, 44.237]], "sites_fractional": [["Si", 0.0003, 0.5064, 0.6172], ["Si", 0.1684, 0.8388, 0.6193], ["Si", 0.9984, 0.0027, 0.6194], ["Si", 0.1624, 0.3367, 0.6217], ["Si", 0.3302, 0.6683, 0.623], ["Si", 0.3355, 0.1715, 0.62], ["Si", 0.5038, 0.5002, 0.6237], ["Si", 0.6666, 0.8353, 0.6208], ["Si", 0.4993, 0.0037, 0.6198], ["Si", 0.6723, 0.3429, 0.6192], ["Si", 0.8367, 0.6711, 0.6177], ["Si", 0.8315, 0.17, 0.6156], ["C", 0.1697, 0.6717, 0.6054], ["C", 0.3351, 0.0045, 0.6049], ["C", 0.1663, 0.1714, 0.6068], ["C", 0.3341, 0.5021, 0.609], ["C", 0.4985, 0.8347, 0.6074], ["C", 0.502, 0.3373, 0.6061], ["C", 0.6659, 0.6684, 0.6065], ["C", 0.8317, 0.0004, 0.6046], ["C", 0.6638, 0.1702, 0.6051], ["C", 0.8348, 0.505, 0.6033], ["C", 0.0022, 0.8392, 0.605], ["C", 0.0012, 0.3383, 0.6044], ["Si", 0.168, 0.6679, 0.5627], ["Si", 0.3339, 0.0008, 0.5625], ["Si", 0.1666, 0.1678, 0.5632], ["Si", 0.3336, 0.5003, 0.5642], ["Si", 0.4992, 0.8331, 0.5635], ["Si", 0.5003, 0.3344, 0.5632], ["Si", 0.6657, 0.6664, 0.5633], ["Si", 0.8328, 0.9991, 0.5622], ["Si", 0.6652, 0.1671, 0.5623], ["Si", 0.8332, 0.5006, 0.5616], ["Si", 0.0006, 0.8347, 0.5624], ["Si", 0.0011, 0.3344, 0.5621], ["C", 0.1667, 0.5, 0.5485], ["C", 0.3333, 0.8333, 0.5485], ["C", 0.1667, 1.0, 0.5485], ["C", 0.3333, 0.3333, 0.5485], ["C", 0.5, 0.6667, 0.5485], ["C", 0.5, 0.1667, 0.5485], ["C", 0.6667, 0.5, 0.5485], ["C", 0.8333, 0.8333, 0.5485], ["C", 0.6667, 1.0, 0.5485], ["C", 0.8333, 0.3333, 0.5485], ["C", 0.0, 0.6667, 0.5485], ["C", 0.0, 0.1667, 0.5485], ["Si", 0.1667, 0.5, 0.5057], ["Si", 0.3333, 0.8333, 0.5057], ["Si", 0.1667, 1.0, 0.5057], ["Si", 0.3333, 0.3333, 0.5057], ["Si", 0.5, 0.6667, 0.5057], ["Si", 0.5, 0.1667, 0.5057], ["Si", 0.6667, 0.5, 0.5057], ["Si", 0.8333, 0.8333, 0.5057], ["Si", 0.6667, 1.0, 0.5057], ["Si", 0.8333, 0.3333, 0.5057], ["Si", 0.0, 0.6667, 0.5057], ["Si", 0.0, 0.1667, 0.5057], ["C", 0.1667, 0.6667, 0.4914], ["C", 0.3333, 0.0, 0.4914], ["C", 0.1667, 0.1667, 0.4914], ["C", 0.3333, 0.5, 0.4914], ["C", 0.5, 0.8333, 0.4914], ["C", 0.5, 0.3333, 0.4914], ["C", 0.6667, 0.6667, 0.4914], ["C", 0.8333, 0.0, 0.4914], ["C", 0.6667, 0.1667, 0.4914], ["C", 0.8333, 0.5, 0.4914], ["C", 0.0, 0.8333, 0.4914], ["C", 0.0, 0.3333, 0.4914], ["Si", 0.1667, 0.6667, 0.4487], ["Si", 0.3333, 0.0, 0.4487], ["Si", 0.1667, 0.1667, 0.4487], ["Si", 0.3333, 0.5, 0.4487], ["Si", 0.5, 0.8333, 0.4487], ["Si", 0.5, 0.3333, 0.4487], ["Si", 0.6667, 0.6667, 0.4487], ["Si", 0.8333, 0.0, 0.4487], ["Si", 0.6667, 0.1667, 0.4487], ["Si", 0.8333, 0.5, 0.4487], ["Si", 0.0, 0.8333, 0.4487], ["Si", 0.0, 0.3333, 0.4487], ["C", 1.0, 0.5, 0.4346], ["C", 0.1667, 0.8333, 0.4346], ["C", 0.0, 0.0, 0.4346], ["C", 0.1667, 0.3333, 0.4346], ["C", 0.3333, 0.6667, 0.4346], ["C", 0.3333, 0.1667, 0.4346], ["C", 0.5, 0.5, 0.4346], ["C", 0.6667, 0.8333, 0.4346], ["C", 0.5, 1.0, 0.4346], ["C", 0.6667, 0.3333, 0.4346], ["C", 0.8333, 0.6667, 0.4346], ["C", 0.8333, 0.1667, 0.4346], ["Si", 1.0, 0.5, 0.3918], ["Si", 0.1667, 0.8333, 0.3918], ["Si", 0.0, 0.0, 0.3918], ["Si", 0.1667, 0.3333, 0.3918], ["Si", 0.3333, 0.6667, 0.3918], ["Si", 0.3333, 0.1667, 0.3918], ["Si", 0.5, 0.5, 0.3918], ["Si", 0.6667, 0.8333, 0.3918], ["Si", 0.5, 1.0, 0.3918], ["Si", 0.6667, 0.3333, 0.3918], ["Si", 0.8333, 0.6667, 0.3918], ["Si", 0.8333, 0.1667, 0.3918], ["C", 0.1667, 0.6667, 0.3776], ["C", 0.3333, 0.0, 0.3776], ["C", 0.1667, 0.1667, 0.3776], ["C", 0.3333, 0.5, 0.3776], ["C", 0.5, 0.8333, 0.3776], ["C", 0.5, 0.3333, 0.3776], ["C", 0.6667, 0.6667, 0.3776], ["C", 0.8333, 0.0, 0.3776], ["C", 0.6667, 0.1667, 0.3776], ["C", 0.8333, 0.5, 0.3776], ["C", 0.0, 0.8333, 0.3776], ["C", 0.0, 0.3333, 0.3776], ["H", 0.1667, 0.6667, 0.3534], ["H", 0.3333, 0.0, 0.3534], ["H", 0.1667, 0.1667, 0.3534], ["H", 0.3333, 0.5, 0.3534], ["H", 0.5, 0.8333, 0.3534], ["H", 0.5, 0.3333, 0.3534], ["H", 0.6667, 0.6667, 0.3534], ["H", 0.8333, 0.0, 0.3534], ["H", 0.6667, 0.1667, 0.3534], ["H", 0.8333, 0.5, 0.3534], ["H", 0.0, 0.8333, 0.3534], ["H", 0.0, 0.3333, 0.3534], ["Si", 0.9982, 0.5041, 0.0007], ["Si", 0.1678, 0.8348, 0.0006], ["Si", 0.0027, 0.0022, 0.9991], ["Si", 0.1683, 0.3369, 0.9993], ["Si", 0.3318, 0.6634, 0.0003], ["Si", 0.3331, 0.1654, 0.0], ["Si", 0.5011, 0.4998, 0.9999], ["Si", 0.6684, 0.8301, 0.9991], ["Si", 0.5029, 0.0005, 0.0012], ["Si", 0.6668, 0.3315, 0.9998], ["Si", 0.8355, 0.6707, 0.9987], ["Si", 0.8338, 0.1669, 0.9994], ["C", 0.1672, 0.6682, 0.0146], ["C", 0.3349, 0.9998, 0.0142], ["C", 0.1673, 0.1694, 0.0136], ["C", 0.3335, 0.4997, 0.0145], ["C", 0.5004, 0.8312, 0.0133], ["C", 0.5001, 0.3315, 0.0139], ["C", 0.669, 0.6661, 0.0141], ["C", 0.835, 0.0008, 0.0131], ["C", 0.6689, 0.1664, 0.0148], ["C", 0.8318, 0.5023, 0.0134], ["C", 0.0014, 0.8354, 0.014], ["C", 0.9999, 0.3353, 0.0132], ["Si", 0.1668, 0.667, 0.0572], ["Si", 0.3336, 0.0001, 0.0571], ["Si", 0.1667, 0.1675, 0.0566], ["Si", 0.3332, 0.4997, 0.057], ["Si", 0.5001, 0.8326, 0.0567], ["Si", 0.5, 0.3329, 0.0567], ["Si", 0.6674, 0.6665, 0.0567], ["Si", 0.8337, 0.0002, 0.0564], ["Si", 0.6672, 0.1667, 0.0572], ["Si", 0.8327, 0.5007, 0.0567], ["Si", 0.9998, 0.8337, 0.0568], ["Si", 0.9999, 0.3335, 0.0566], ["C", 0.1667, 0.5, 0.071], ["C", 0.3333, 0.8333, 0.071], ["C", 0.1667, 1.0, 0.071], ["C", 0.3333, 0.3333, 0.071], ["C", 0.5, 0.6667, 0.071], ["C", 0.5, 0.1667, 0.071], ["C", 0.6667, 0.5, 0.071], ["C", 0.8333, 0.8333, 0.071], ["C", 0.6667, 1.0, 0.071], ["C", 0.8333, 0.3333, 0.071], ["C", 0.0, 0.6667, 0.071], ["C", 0.0, 0.1667, 0.071], ["Si", 0.1667, 0.5, 0.1138], ["Si", 0.3333, 0.8333, 0.1138], ["Si", 0.1667, 1.0, 0.1138], ["Si", 0.3333, 0.3333, 0.1138], ["Si", 0.5, 0.6667, 0.1138], ["Si", 0.5, 0.1667, 0.1138], ["Si", 0.6667, 0.5, 0.1138], ["Si", 0.8333, 0.8333, 0.1138], ["Si", 0.6667, 1.0, 0.1138], ["Si", 0.8333, 0.3333, 0.1138], ["Si", 0.0, 0.6667, 0.1138], ["Si", 0.0, 0.1667, 0.1138], ["C", 0.1667, 0.6667, 0.1281], ["C", 0.3333, 0.0, 0.1281], ["C", 0.1667, 0.1667, 0.1281], ["C", 0.3333, 0.5, 0.1281], ["C", 0.5, 0.8333, 0.1281], ["C", 0.5, 0.3333, 0.1281], ["C", 0.6667, 0.6667, 0.1281], ["C", 0.8333, 0.0, 0.1281], ["C", 0.6667, 0.1667, 0.1281], ["C", 0.8333, 0.5, 0.1281], ["C", 0.0, 0.8333, 0.1281], ["C", 0.0, 0.3333, 0.1281], ["Si", 0.1667, 0.6667, 0.1708], ["Si", 0.3333, 0.0, 0.1708], ["Si", 0.1667, 0.1667, 0.1708], ["Si", 0.3333, 0.5, 0.1708], ["Si", 0.5, 0.8333, 0.1708], ["Si", 0.5, 0.3333, 0.1708], ["Si", 0.6667, 0.6667, 0.1708], ["Si", 0.8333, 0.0, 0.1708], ["Si", 0.6667, 0.1667, 0.1708], ["Si", 0.8333, 0.5, 0.1708], ["Si", 0.0, 0.8333, 0.1708], ["Si", 0.0, 0.3333, 0.1708], ["C", 1.0, 0.5, 0.1849], ["C", 0.1667, 0.8333, 0.1849], ["C", 0.0, 0.0, 0.1849], ["C", 0.1667, 0.3333, 0.1849], ["C", 0.3333, 0.6667, 0.1849], ["C", 0.3333, 0.1667, 0.1849], ["C", 0.5, 0.5, 0.1849], ["C", 0.6667, 0.8333, 0.1849], ["C", 0.5, 1.0, 0.1849], ["C", 0.6667, 0.3333, 0.1849], ["C", 0.8333, 0.6667, 0.1849], ["C", 0.8333, 0.1667, 0.1849], ["Si", 1.0, 0.5, 0.2277], ["Si", 0.1667, 0.8333, 0.2277], ["Si", 0.0, 0.0, 0.2277], ["Si", 0.1667, 0.3333, 0.2277], ["Si", 0.3333, 0.6667, 0.2277], ["Si", 0.3333, 0.1667, 0.2277], ["Si", 0.5, 0.5, 0.2277], ["Si", 0.6667, 0.8333, 0.2277], ["Si", 0.5, 1.0, 0.2277], ["Si", 0.6667, 0.3333, 0.2277], ["Si", 0.8333, 0.6667, 0.2277], ["Si", 0.8333, 0.1667, 0.2277], ["C", 0.1667, 0.6667, 0.2419], ["C", 0.3333, 0.0, 0.2419], ["C", 0.1667, 0.1667, 0.2419], ["C", 0.3333, 0.5, 0.2419], ["C", 0.5, 0.8333, 0.2419], ["C", 0.5, 0.3333, 0.2419], ["C", 0.6667, 0.6667, 0.2419], ["C", 0.8333, 0.0, 0.2419], ["C", 0.6667, 0.1667, 0.2419], ["C", 0.8333, 0.5, 0.2419], ["C", 0.0, 0.8333, 0.2419], ["C", 0.0, 0.3333, 0.2419], ["H", 0.1667, 0.6667, 0.2661], ["H", 0.3333, 0.0, 0.2661], ["H", 0.1667, 0.1667, 0.2661], ["H", 0.3333, 0.5, 0.2661], ["H", 0.5, 0.8333, 0.2661], ["H", 0.5, 0.3333, 0.2661], ["H", 0.6667, 0.6667, 0.2661], ["H", 0.8333, 0.0, 0.2661], ["H", 0.6667, 0.1667, 0.2661], ["H", 0.8333, 0.5, 0.2661], ["H", 0.0, 0.8333, 0.2661], ["H", 0.0, 0.3333, 0.2661], ["O", 0.7192, 0.2743, 0.7629], ["O", 0.9861, 0.1666, 0.8722], ["Al", 0.1245, 0.8438, 0.7218], ["Al", 0.5462, 0.4381, 0.697], ["O", 0.8774, 0.4052, 0.703], ["Al", 0.4908, 0.1461, 0.8926], ["O", 0.1643, 0.3513, 0.9614], ["Dy", 0.4792, 0.1191, 0.7468], ["O", 0.4844, 0.3896, 0.806], ["O", 0.3031, 0.9684, 0.7109], ["O", 0.9181, 0.9318, 0.7823], ["Dy", 0.5038, 0.8152, 0.6938], ["O", 0.3339, 0.0057, 0.9107], ["O", 0.9971, 0.5196, 0.6539], ["O", 0.8828, 0.1333, 0.7049], ["O", 0.0073, 0.5239, 0.9634], ["O", 0.9836, 0.0088, 0.6572], ["O", 0.4395, 0.4754, 0.7214], ["O", 0.566, 0.3182, 0.9094], ["Al", 0.6085, 0.5808, 0.7969], ["O", 0.1759, 0.2316, 0.8246], ["O", 0.4947, 0.4946, 0.9639], ["O", 0.1803, 0.1367, 0.9125], ["O", 0.3191, 0.6649, 0.6608], ["O", 0.9505, 0.2944, 0.8058], ["Al", 0.8559, 0.5316, 0.6771], ["O", 0.2467, 0.7008, 0.8001], ["Al", 0.7584, 0.2273, 0.7988], ["Al", 0.5573, 0.3226, 0.8377], ["Dy", 0.9883, 0.1551, 0.9236], ["O", 0.0629, 0.3924, 0.9114], ["O", 0.8836, 0.5384, 0.9062], ["O", 0.852, 0.6724, 0.6544], ["Al", 0.775, 0.788, 0.9353], ["O", 0.2488, 0.1209, 0.7734], ["O", 0.674, 0.8152, 0.7199], ["O", 0.0923, 0.5284, 0.8571], ["Al", 0.2947, 0.2881, 0.7943], ["Al", 0.0646, 0.3444, 0.7738], ["O", 0.6407, 0.483, 0.8596], ["O", 0.4458, 0.9878, 0.7886], ["Dy", 0.7758, 0.0164, 0.7453], ["Dy", 0.2342, 0.9169, 0.8036], ["O", 0.5125, 0.8021, 0.8997], ["Al", 0.3284, 0.0089, 0.6722], ["Al", 0.004, 0.6854, 0.9372], ["O", 0.6859, 0.954, 0.8516], ["O", 0.5156, 0.4915, 0.6602], ["Al", 0.1487, 0.5045, 0.9446], ["Dy", 0.1575, 0.9681, 0.8747], ["Al", 0.0655, 0.0442, 0.7579], ["Dy", 0.5528, 0.6478, 0.8712], ["Dy", 0.5341, 0.8454, 0.8102], ["Dy", 0.3771, 0.8361, 0.9292], ["Al", 0.8658, 0.7824, 0.8068], ["Al", 0.395, 0.5546, 0.7493], ["Al", 0.2367, 0.6782, 0.8399], ["O", 0.6876, 0.6404, 0.91], ["Dy", 0.8279, 0.8084, 0.6901], ["O", 0.2596, 0.4159, 0.7745], ["Al", 0.6672, 0.1645, 0.9465], ["O", 0.3117, 0.6495, 0.9629], ["O", 0.7845, 0.6157, 0.7847], ["O", 0.7281, 0.0444, 0.7935], ["O", 0.3389, 0.1633, 0.6568], ["O", 0.8546, 0.6892, 0.9606], ["O", 0.5222, 0.6602, 0.7771], ["O", 0.386, 0.652, 0.8424], ["O", 0.0144, 0.0049, 0.9617], ["O", 0.3165, 0.1489, 0.9631], ["O", 0.5861, 0.0187, 0.7218], ["Al", 0.1957, 0.664, 0.7623], ["O", 0.5163, 0.0087, 0.9637], ["O", 0.2462, 0.8417, 0.85], ["O", 0.6319, 0.1017, 0.907], ["O", 0.7026, 0.3664, 0.6558], ["O", 0.8315, 0.1698, 0.6521], ["O", 0.0118, 0.8791, 0.8323], ["O", 0.6813, 0.2751, 0.8268], ["O", 0.8039, 0.9422, 0.9117], ["O", 0.024, 0.9352, 0.7246], ["O", 0.6668, 0.8352, 0.6582], ["O", 0.4195, 0.1653, 0.8576], ["Dy", 0.1215, 0.5216, 0.6928], ["O", 0.1529, 0.6578, 0.9184], ["Al", 0.7045, 0.493, 0.8969], ["Dy", 0.1786, 0.3711, 0.8622], ["O", 0.0501, 0.4867, 0.7555], ["O", 0.6904, 0.7274, 0.8238], ["O", 0.03, 0.6716, 0.7057], ["O", 0.6752, 0.8198, 0.9629], ["O", 0.7407, 0.5655, 0.7051], ["Al", 0.1701, 0.0005, 0.9403], ["Al", 0.9722, 0.1593, 0.6715], ["Al", 0.0284, 0.5208, 0.8932], ["O", 0.6706, 0.3139, 0.9634], ["O", 0.021, 0.1809, 0.7563], ["O", 0.3162, 0.6595, 0.7336], ["O", 0.0371, 0.8455, 0.9155], ["O", 0.1394, 0.7946, 0.7596], ["O", 0.551, 0.2801, 0.7104], ["Al", 0.6726, 0.9628, 0.8906], ["O", 0.128, 0.325, 0.6596], ["Dy", 0.8355, 0.4952, 0.7447], ["O", 0.8252, 0.167, 0.9613], ["Dy", 0.914, 0.0778, 0.8275], ["Dy", 0.7028, 0.1999, 0.6884], ["Dy", 0.387, 0.3431, 0.9295], ["O", 0.1815, 0.857, 0.6558], ["O", 0.3661, 0.4527, 0.89], ["O", 0.1652, 0.8396, 0.9628], ["O", 0.4925, 0.0076, 0.6587]]}, "structure_after_r2scan": {"lattice_angstrom": [[9.228, 5.328, 0.0], [-9.228, 5.328, 0.0], [0.0, 0.0, 44.237]], "sites_fractional": [["Si", 0.9996, 0.5038, 0.6171], ["Si", 0.1671, 0.8358, 0.6191], ["Si", 0.9978, 0.9997, 0.6192], ["Si", 0.1615, 0.3333, 0.6216], ["Si", 0.3291, 0.665, 0.6226], ["Si", 0.3354, 0.1688, 0.6203], ["Si", 0.5034, 0.4974, 0.6238], ["Si", 0.6662, 0.8329, 0.6207], ["Si", 0.4988, 0.0008, 0.6196], ["Si", 0.6718, 0.34, 0.6195], ["Si", 0.8361, 0.6682, 0.6178], ["Si", 0.8313, 0.1678, 0.6157], ["C", 0.1688, 0.6693, 0.6053], ["C", 0.3345, 0.0021, 0.6049], ["C", 0.1664, 0.1687, 0.6069], ["C", 0.3336, 0.4992, 0.609], ["C", 0.498, 0.8323, 0.6073], ["C", 0.5015, 0.3348, 0.6063], ["C", 0.6656, 0.6661, 0.6066], ["C", 0.8314, 0.9987, 0.6045], ["C", 0.6637, 0.168, 0.6052], ["C", 0.834, 0.5024, 0.6034], ["C", 0.0011, 0.8363, 0.6049], ["C", 0.0007, 0.3361, 0.6043], ["Si", 0.1678, 0.6675, 0.5627], ["Si", 0.3338, 0.0005, 0.5626], ["Si", 0.1667, 0.1674, 0.5633], ["Si", 0.3334, 0.4996, 0.5642], ["Si", 0.4991, 0.8326, 0.5635], ["Si", 0.5003, 0.3339, 0.5633], ["Si", 0.6657, 0.666, 0.5634], ["Si", 0.8327, 0.9987, 0.5623], ["Si", 0.6651, 0.1668, 0.5624], ["Si", 0.833, 0.5002, 0.5618], ["Si", 0.0003, 0.8342, 0.5624], ["Si", 0.001, 0.3342, 0.5621], ["C", 0.1667, 0.5, 0.5485], ["C", 0.3333, 0.8333, 0.5485], ["C", 0.1667, 1.0, 0.5485], ["C", 0.3333, 0.3333, 0.5485], ["C", 0.5, 0.6667, 0.5485], ["C", 0.5, 0.1667, 0.5485], ["C", 0.6667, 0.5, 0.5485], ["C", 0.8333, 0.8333, 0.5485], ["C", 0.6667, 1.0, 0.5485], ["C", 0.8333, 0.3333, 0.5485], ["C", 0.0, 0.6667, 0.5485], ["C", 0.0, 0.1667, 0.5485], ["Si", 0.1667, 0.5, 0.5057], ["Si", 0.3333, 0.8333, 0.5057], ["Si", 0.1667, 1.0, 0.5057], ["Si", 0.3333, 0.3333, 0.5057], ["Si", 0.5, 0.6667, 0.5057], ["Si", 0.5, 0.1667, 0.5057], ["Si", 0.6667, 0.5, 0.5057], ["Si", 0.8333, 0.8333, 0.5057], ["Si", 0.6667, 1.0, 0.5057], ["Si", 0.8333, 0.3333, 0.5057], ["Si", 0.0, 0.6667, 0.5057], ["Si", 0.0, 0.1667, 0.5057], ["C", 0.1667, 0.6667, 0.4914], ["C", 0.3333, 0.0, 0.4914], ["C", 0.1667, 0.1667, 0.4914], ["C", 0.3333, 0.5, 0.4914], ["C", 0.5, 0.8333, 0.4914], ["C", 0.5, 0.3333, 0.4914], ["C", 0.6667, 0.6667, 0.4914], ["C", 0.8333, 0.0, 0.4914], ["C", 0.6667, 0.1667, 0.4914], ["C", 0.8333, 0.5, 0.4914], ["C", 0.0, 0.8333, 0.4914], ["C", 0.0, 0.3333, 0.4914], ["Si", 0.1667, 0.6667, 0.4487], ["Si", 0.3333, 0.0, 0.4487], ["Si", 0.1667, 0.1667, 0.4487], ["Si", 0.3333, 0.5, 0.4487], ["Si", 0.5, 0.8333, 0.4487], ["Si", 0.5, 0.3333, 0.4487], ["Si", 0.6667, 0.6667, 0.4487], ["Si", 0.8333, 0.0, 0.4487], ["Si", 0.6667, 0.1667, 0.4487], ["Si", 0.8333, 0.5, 0.4487], ["Si", 0.0, 0.8333, 0.4487], ["Si", 0.0, 0.3333, 0.4487], ["C", 1.0, 0.5, 0.4346], ["C", 0.1667, 0.8333, 0.4346], ["C", 0.0, 0.0, 0.4346], ["C", 0.1667, 0.3333, 0.4346], ["C", 0.3333, 0.6667, 0.4346], ["C", 0.3333, 0.1667, 0.4346], ["C", 0.5, 0.5, 0.4346], ["C", 0.6667, 0.8333, 0.4346], ["C", 0.5, 1.0, 0.4346], ["C", 0.6667, 0.3333, 0.4346], ["C", 0.8333, 0.6667, 0.4346], ["C", 0.8333, 0.1667, 0.4346], ["Si", 1.0, 0.5, 0.3918], ["Si", 0.1667, 0.8333, 0.3918], ["Si", 0.0, 0.0, 0.3918], ["Si", 0.1667, 0.3333, 0.3918], ["Si", 0.3333, 0.6667, 0.3918], ["Si", 0.3333, 0.1667, 0.3918], ["Si", 0.5, 0.5, 0.3918], ["Si", 0.6667, 0.8333, 0.3918], ["Si", 0.5, 1.0, 0.3918], ["Si", 0.6667, 0.3333, 0.3918], ["Si", 0.8333, 0.6667, 0.3918], ["Si", 0.8333, 0.1667, 0.3918], ["C", 0.1667, 0.6667, 0.3776], ["C", 0.3333, 0.0, 0.3776], ["C", 0.1667, 0.1667, 0.3776], ["C", 0.3333, 0.5, 0.3776], ["C", 0.5, 0.8333, 0.3776], ["C", 0.5, 0.3333, 0.3776], ["C", 0.6667, 0.6667, 0.3776], ["C", 0.8333, 0.0, 0.3776], ["C", 0.6667, 0.1667, 0.3776], ["C", 0.8333, 0.5, 0.3776], ["C", 0.0, 0.8333, 0.3776], ["C", 0.0, 0.3333, 0.3776], ["H", 0.1667, 0.6667, 0.3534], ["H", 0.3333, 0.0, 0.3534], ["H", 0.1667, 0.1667, 0.3534], ["H", 0.3333, 0.5, 0.3534], ["H", 0.5, 0.8333, 0.3534], ["H", 0.5, 0.3333, 0.3534], ["H", 0.6667, 0.6667, 0.3534], ["H", 0.8333, 0.0, 0.3534], ["H", 0.6667, 0.1667, 0.3534], ["H", 0.8333, 0.5, 0.3534], ["H", 0.0, 0.8333, 0.3534], ["H", 0.0, 0.3333, 0.3534], ["Si", 0.9969, 0.5016, 0.0007], ["Si", 0.1666, 0.8321, 0.0007], ["Si", 0.0022, 0.9997, 0.999], ["Si", 0.167, 0.334, 0.9994], ["Si", 0.3299, 0.6604, 0.0004], ["Si", 0.3319, 0.163, 0.9998], ["Si", 0.4994, 0.4971, 0.9996], ["Si", 0.6659, 0.8274, 0.9992], ["Si", 0.5011, 0.9981, 0.0012], ["Si", 0.6656, 0.3289, 0.9995], ["Si", 0.834, 0.6683, 0.9988], ["Si", 0.8324, 0.1641, 0.9992], ["C", 0.1658, 0.6657, 0.0147], ["C", 0.3336, 0.9977, 0.0142], ["C", 0.1666, 0.1672, 0.0136], ["C", 0.3327, 0.4975, 0.0145], ["C", 0.4986, 0.8291, 0.0133], ["C", 0.4993, 0.3295, 0.0137], ["C", 0.6674, 0.6637, 0.014], ["C", 0.8338, 0.9983, 0.0129], ["C", 0.6676, 0.1641, 0.0148], ["C", 0.8306, 0.4999, 0.0133], ["C", 0.0003, 0.833, 0.0139], ["C", 0.9986, 0.333, 0.0131], ["Si", 0.1666, 0.6667, 0.0571], ["Si", 0.3333, 0.9996, 0.057], ["Si", 0.1667, 0.1672, 0.0566], ["Si", 0.3331, 0.4993, 0.0569], ["Si", 0.4996, 0.8321, 0.0566], ["Si", 0.4998, 0.3324, 0.0565], ["Si", 0.6671, 0.6659, 0.0566], ["Si", 0.8336, 0.9997, 0.0563], ["Si", 0.667, 0.1662, 0.0571], ["Si", 0.8324, 0.5003, 0.0565], ["Si", 0.9996, 0.8332, 0.0567], ["Si", 0.9996, 0.333, 0.0565], ["C", 0.1667, 0.5, 0.071], ["C", 0.3333, 0.8333, 0.071], ["C", 0.1667, 1.0, 0.071], ["C", 0.3333, 0.3333, 0.071], ["C", 0.5, 0.6667, 0.071], ["C", 0.5, 0.1667, 0.071], ["C", 0.6667, 0.5, 0.071], ["C", 0.8333, 0.8333, 0.071], ["C", 0.6667, 1.0, 0.071], ["C", 0.8333, 0.3333, 0.071], ["C", 0.0, 0.6667, 0.071], ["C", 0.0, 0.1667, 0.071], ["Si", 0.1667, 0.5, 0.1138], ["Si", 0.3333, 0.8333, 0.1138], ["Si", 0.1667, 1.0, 0.1138], ["Si", 0.3333, 0.3333, 0.1138], ["Si", 0.5, 0.6667, 0.1138], ["Si", 0.5, 0.1667, 0.1138], ["Si", 0.6667, 0.5, 0.1138], ["Si", 0.8333, 0.8333, 0.1138], ["Si", 0.6667, 1.0, 0.1138], ["Si", 0.8333, 0.3333, 0.1138], ["Si", 0.0, 0.6667, 0.1138], ["Si", 0.0, 0.1667, 0.1138], ["C", 0.1667, 0.6667, 0.1281], ["C", 0.3333, 0.0, 0.1281], ["C", 0.1667, 0.1667, 0.1281], ["C", 0.3333, 0.5, 0.1281], ["C", 0.5, 0.8333, 0.1281], ["C", 0.5, 0.3333, 0.1281], ["C", 0.6667, 0.6667, 0.1281], ["C", 0.8333, 0.0, 0.1281], ["C", 0.6667, 0.1667, 0.1281], ["C", 0.8333, 0.5, 0.1281], ["C", 0.0, 0.8333, 0.1281], ["C", 0.0, 0.3333, 0.1281], ["Si", 0.1667, 0.6667, 0.1708], ["Si", 0.3333, 0.0, 0.1708], ["Si", 0.1667, 0.1667, 0.1708], ["Si", 0.3333, 0.5, 0.1708], ["Si", 0.5, 0.8333, 0.1708], ["Si", 0.5, 0.3333, 0.1708], ["Si", 0.6667, 0.6667, 0.1708], ["Si", 0.8333, 0.0, 0.1708], ["Si", 0.6667, 0.1667, 0.1708], ["Si", 0.8333, 0.5, 0.1708], ["Si", 0.0, 0.8333, 0.1708], ["Si", 0.0, 0.3333, 0.1708], ["C", 1.0, 0.5, 0.1849], ["C", 0.1667, 0.8333, 0.1849], ["C", 0.0, 0.0, 0.1849], ["C", 0.1667, 0.3333, 0.1849], ["C", 0.3333, 0.6667, 0.1849], ["C", 0.3333, 0.1667, 0.1849], ["C", 0.5, 0.5, 0.1849], ["C", 0.6667, 0.8333, 0.1849], ["C", 0.5, 1.0, 0.1849], ["C", 0.6667, 0.3333, 0.1849], ["C", 0.8333, 0.6667, 0.1849], ["C", 0.8333, 0.1667, 0.1849], ["Si", 1.0, 0.5, 0.2277], ["Si", 0.1667, 0.8333, 0.2277], ["Si", 0.0, 0.0, 0.2277], ["Si", 0.1667, 0.3333, 0.2277], ["Si", 0.3333, 0.6667, 0.2277], ["Si", 0.3333, 0.1667, 0.2277], ["Si", 0.5, 0.5, 0.2277], ["Si", 0.6667, 0.8333, 0.2277], ["Si", 0.5, 1.0, 0.2277], ["Si", 0.6667, 0.3333, 0.2277], ["Si", 0.8333, 0.6667, 0.2277], ["Si", 0.8333, 0.1667, 0.2277], ["C", 0.1667, 0.6667, 0.2419], ["C", 0.3333, 0.0, 0.2419], ["C", 0.1667, 0.1667, 0.2419], ["C", 0.3333, 0.5, 0.2419], ["C", 0.5, 0.8333, 0.2419], ["C", 0.5, 0.3333, 0.2419], ["C", 0.6667, 0.6667, 0.2419], ["C", 0.8333, 0.0, 0.2419], ["C", 0.6667, 0.1667, 0.2419], ["C", 0.8333, 0.5, 0.2419], ["C", 0.0, 0.8333, 0.2419], ["C", 0.0, 0.3333, 0.2419], ["H", 0.1667, 0.6667, 0.2661], ["H", 0.3333, 0.0, 0.2661], ["H", 0.1667, 0.1667, 0.2661], ["H", 0.3333, 0.5, 0.2661], ["H", 0.5, 0.8333, 0.2661], ["H", 0.5, 0.3333, 0.2661], ["H", 0.6667, 0.6667, 0.2661], ["H", 0.8333, 0.0, 0.2661], ["H", 0.6667, 0.1667, 0.2661], ["H", 0.8333, 0.5, 0.2661], ["H", 0.0, 0.8333, 0.2661], ["H", 0.0, 0.3333, 0.2661], ["O", 0.719, 0.2474, 0.762], ["O", 0.979, 0.15, 0.8728], ["Al", 0.123, 0.8337, 0.7212], ["Al", 0.5483, 0.4329, 0.6971], ["O", 0.8777, 0.3958, 0.7026], ["Al", 0.4881, 0.1355, 0.8924], ["O", 0.1617, 0.3458, 0.9615], ["Dy", 0.4756, 0.1031, 0.7469], ["O", 0.4786, 0.3759, 0.8057], ["O", 0.3024, 0.9613, 0.7105], ["O", 0.9127, 0.9153, 0.7811], ["Dy", 0.5021, 0.8058, 0.6932], ["O", 0.3318, 0.9969, 0.9105], ["O", 0.9966, 0.515, 0.6537], ["O", 0.8755, 0.1167, 0.7045], ["O", 0.0052, 0.52, 0.9633], ["O", 0.9822, 0.0031, 0.6569], ["O", 0.4382, 0.4651, 0.7215], ["O", 0.5634, 0.3076, 0.9091], ["Al", 0.6023, 0.5672, 0.7962], ["O", 0.171, 0.2139, 0.8252], ["O", 0.4934, 0.4903, 0.9636], ["O", 0.179, 0.1298, 0.9123], ["O", 0.3169, 0.6591, 0.6604], ["O", 0.9468, 0.2753, 0.8066], ["Al", 0.8582, 0.5277, 0.6772], ["O", 0.235, 0.6867, 0.8001], ["Al", 0.7557, 0.2094, 0.7991], ["Al", 0.5542, 0.3116, 0.8374], ["Dy", 0.9847, 0.1439, 0.924], ["O", 0.0575, 0.3821, 0.9116], ["O", 0.8806, 0.5316, 0.9063], ["O", 0.8515, 0.6675, 0.6545], ["Al", 0.7591, 0.7717, 0.9358], ["O", 0.2423, 0.1068, 0.7735], ["O", 0.669, 0.8037, 0.7199], ["O", 0.0846, 0.5149, 0.8571], ["Al", 0.2881, 0.2726, 0.7947], ["Al", 0.0572, 0.3291, 0.7741], ["O", 0.6373, 0.4718, 0.8593], ["O", 0.4415, 0.9722, 0.7885], ["Dy", 0.7684, 0.0051, 0.7456], ["Dy", 0.2286, 0.9043, 0.8032], ["O", 0.5079, 0.7894, 0.9004], ["Al", 0.3264, 0.0022, 0.6719], ["Al", 0.0025, 0.6797, 0.9373], ["O", 0.6788, 0.9328, 0.8522], ["O", 0.5156, 0.4882, 0.6604], ["Al", 0.145, 0.497, 0.9446], ["Dy", 0.1537, 0.96, 0.8743], ["Al", 0.06, 0.0311, 0.7573], ["Dy", 0.5467, 0.6369, 0.8706], ["Dy", 0.5271, 0.83, 0.8104], ["Dy", 0.3752, 0.8284, 0.9298], ["Al", 0.86, 0.7667, 0.8058], ["Al", 0.3868, 0.5393, 0.7493], ["Al", 0.2278, 0.6654, 0.84], ["O", 0.6774, 0.6254, 0.9102], ["Dy", 0.8271, 0.8039, 0.69], ["O", 0.2519, 0.3989, 0.7744], ["Al", 0.6643, 0.159, 0.9465], ["O", 0.3075, 0.6437, 0.9631], ["O", 0.777, 0.5993, 0.7838], ["O", 0.7245, 0.0266, 0.7947], ["O", 0.3403, 0.1591, 0.6571], ["O", 0.851, 0.6855, 0.9604], ["O", 0.5123, 0.6456, 0.7772], ["O", 0.3787, 0.6421, 0.8425], ["O", 0.0161, 0.002, 0.9617], ["O", 0.316, 0.1449, 0.9629], ["O", 0.5803, 0.0056, 0.7212], ["Al", 0.1851, 0.6482, 0.7622], ["O", 0.5134, 0.0042, 0.9636], ["O", 0.2376, 0.8296, 0.8496], ["O", 0.6297, 0.0918, 0.907], ["O", 0.7011, 0.3604, 0.6562], ["O", 0.8323, 0.1666, 0.6522], ["O", 0.0035, 0.8697, 0.8319], ["O", 0.6762, 0.2639, 0.8252], ["O", 0.7995, 0.9288, 0.9123], ["O", 0.0229, 0.9254, 0.7237], ["O", 0.6658, 0.831, 0.6581], ["O", 0.418, 0.1542, 0.8574], ["Dy", 0.1216, 0.5138, 0.692], ["O", 0.151, 0.649, 0.9181], ["Al", 0.7007, 0.4828, 0.8967], ["Dy", 0.1687, 0.3555, 0.8619], ["O", 0.0385, 0.4709, 0.7567], ["O", 0.6849, 0.7134, 0.8229], ["O", 0.0301, 0.6622, 0.7048], ["O", 0.6666, 0.8133, 0.9631], ["O", 0.7417, 0.5598, 0.705], ["Al", 0.1698, 0.9946, 0.9401], ["Al", 0.9701, 0.152, 0.6716], ["Al", 0.0244, 0.5115, 0.8934], ["O", 0.6691, 0.3094, 0.9632], ["O", 0.013, 0.1663, 0.7561], ["O", 0.3053, 0.6413, 0.7335], ["O", 0.0394, 0.8388, 0.915], ["O", 0.1393, 0.7859, 0.7588], ["O", 0.562, 0.2812, 0.713], ["Al", 0.6684, 0.9496, 0.8912], ["O", 0.1258, 0.3191, 0.6596], ["Dy", 0.8204, 0.4701, 0.7443], ["O", 0.8225, 0.1619, 0.9611], ["Dy", 0.9079, 0.0551, 0.828], ["Dy", 0.7012, 0.1906, 0.6884], ["Dy", 0.3863, 0.3373, 0.9292], ["O", 0.1796, 0.8526, 0.6556], ["O", 0.3599, 0.4406, 0.889], ["O", 0.164, 0.8344, 0.9627], ["O", 0.4913, 0.0025, 0.6585]]}, "definitions": "The barrier for holes is the channel's valence edge less the insulator's, and that for electrons is the insulator's conduction edge less the channel's. By our own rule, the glass's valence edge passes over one filled level for every 20 anions, which in oxides usually puts it 0.2 to 0.7 eV under the highest, and with nitrogen can put it further. Its conduction edge passes over up to as many empty levels that are spread over fewer than ten atoms.", "run_times": ["r²SCAN and HSE06 on the channel's crystal in our DFT code (8 atoms): 8 s on 16 vCPUs (Intel Xeon).", "melt, quench and vibrations of the glass with PET-MAD, 6 runs (110 atoms): 1,160 to 1,350 s each on 4 vCPUs (Intel Xeon).", "r²SCAN relaxation of the glass in our DFT code, 6 runs (110 atoms): 170 to 516 s each on 16 vCPUs (Intel Xeon).", "levels of the glass in our DFT code, once with HSE06 and twice with dielectric-dependent PBE0, 6 runs (110 atoms): 285 to 752 s each on 16 vCPUs (Intel Xeon).", "melt and quench of the insulator on the channel with PET-MAD, 10 runs (280 atoms): 725 to 2,323 s each on 16 vCPUs (AMD EPYC, Intel Xeon).", "r²SCAN relaxation of the stack in our DFT code, 10 runs (376 atoms): 175 to 543 s each on 16 vCPUs (Intel Xeon)."]}